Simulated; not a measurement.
{"formula": "LaPtIn5", "space_group": "P4/mmm", "property": "plasma frequency and Fermi velocity", "method": {"name": "r²SCAN", "program": "The DFT code and BoltzTraP2 26.3.1", "known_error": "In our tests on 28 metals, its plasma frequencies missed the measured ones by 13% in the median and were mostly too high, most of all in the magnets Fe and FeSn, at 1.7 and 2.6 times the measured."}, "notes": ["BoltzTraP2 interpolated the bands from 292 irreducible k-points. The sums over the Fermi surface are at 300 K, without spin–orbit coupling. The plasma frequency is Drude's, unscreened. All electrons are taken to have one mean free path λ, which isn't calculated. Correlations that make electrons heavier are left out."], "values": {"plasma_frequency_eV": 5.21, "rms_fermi_velocity_1e5_m_per_s": 7.85, "resistivity_times_mean_free_path_1e-16_ohm_m2": 15.2, "lowest_plasma_frequency_eV": 4.42, "highest_plasma_frequency_eV": 5.56, "resistivity_times_mean_free_path_along_best_axis_1e-16_ohm_m2": 13.6, "resistivity_times_mean_free_path_along_worst_axis_1e-16_ohm_m2": 19.8}, "structure": {"cell": {"a": 4.759, "c": 7.618}, "sites": [["La", "1a", 0, 0, 0], ["Pt", "1b", 0, 0, 0.5], ["In", "1c", 0.5, 0.5, 0], ["In", "4i", 0, 0.5, 0.3034]], "relaxed_in": "r²SCAN", "starting_structure": "a calculated one from the Alexandria database"}, "ground_state": {"method": "r²SCAN", "program": "dft", "energy_above_hull_meV_per_atom": 0, "magnetic_order": "none"}, "notes_on_the_results": {"notes": ["The plasma frequency is 5.56 eV in the ab plane and 4.42 along c, with a root mean square of 5.21. On their own k-mesh, these sums have 0.42 states per eV and atom at the Fermi level.", "The resistivity times λ is 13.6 × 10⁻¹⁶ Ω m² in the ab plane and 19.8 along c, with a harmonic mean of 15.2."]}, "run_times": {"this_property": ["r²SCAN single point with band energies, 2 runs (7 atoms, 256 k-points): 14 s (bands at 50 k-points) and 18 s (bands at 126 k-points) on 4 vCPUs (AMD EPYC).", "r²SCAN single point with band energies, 3 runs (7 atoms, 256 k-points): from 11 s to 15 s (both of those: bands at 320 k-points) on 16 vCPUs (AMD EPYC), summing to 39 s.", "BoltzTraP2, band interpolation and Boltzmann transport, 3 runs (7 atoms, 4 bands): from 4 s (126 irreducible k-points) to 6 s (292 irreducible k-points) on 4 vCPUs (AMD EPYC), summing to 15 s.", "Together these used 14 vCPU-minutes."]}}